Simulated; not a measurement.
{"formula": "K2H2Se", "space_group": "C2/c", "property": "relaxed structure and formation energy", "method": {"name": "r²SCAN", "program": "dft", "known_error": "On compounds other than oxides and halides in our tests, it missed measured formation enthalpies by 0.06 eV per atom and volumes by 1.6% on average. Its competing phases and elements may have used any of our builds. Put on one zero, their energies agreed within 0.13 meV per atom in nine of ten, but about one magnetic run in fifty ended in another state."}, "notes": ["A learned potential took the relaxation's first steps, and DFT finished it. No distortion of lower symmetry was looked for, except any that an order of spins or orbitals brings, so the crystal may be unstable against one.", "The hull is built from a list of measured and predicted phases of these elements, in the same method. Most of those were relaxed by a learned potential and then loosely by DFT, which in a few left the potential's cell as it was.", "The formation energy leaves out zero-point energy, which matters with so much hydrogen.", "The formation energy is relative to bcc K, H₂ molecules and trigonal Se.", "Our list of phases has no other structure of this formula, so none was compared.", "The gap in r²SCAN is typically 20 to 30% too narrow, by our tests."], "structure": {"cell": {"a": 9.573, "b": 5.412, "c": 9.428, "beta": 110.88}, "sites": [["K", "8f", 0.1267, 0.2337, 0.127], ["H", "8f", 0.2216, 0.2986, 0.4805], ["Se", "4e", 0, 0.7276, 0.25]], "relaxed_in": "r²SCAN", "before_relaxation": {"source": "a calculated one from the Alexandria database", "space_group": "C2/c", "cell": {"a": 9.608, "b": 5.41, "c": 9.464, "beta": 110.96}, "sites": [["K", "8f", 0.127, 0.2341, 0.1267], ["H", "8f", 0.2207, 0.2977, 0.4795], ["Se", "4e", 0, 0.7267, 0.25]]}}, "values": {"formation_energy_eV_per_atom": -0.783, "energy_above_hull_meV_per_atom": 0, "cohesive_energy_eV_per_atom": 2.56, "band_gap_eV": 4.02, "gap_is_direct": false, "least_direct_gap_eV": 4.1, "density_g_per_cm3": 2.32, "volume_Å3_per_atom": 22.82, "magnetic_order": "none", "dimensions_of_bonding": 3, "is_polar": false, "nearest_neighbours_Å": {"H–H": 0.75, "K–H": 3.12, "K–Se": 3.31}, "neighbours": {"K": "4 H at 3.12 to 3.17 Å and 4 Se at 3.31 to 3.36 Å [KH₄Se₄ cube]", "H": "1 H at 0.75 Å and 4 K at 3.12 to 3.17 Å", "Se": "8 K at 3.31 to 3.36 Å"}, "shortest_distances_of_other_pairs_Å": {"K–K": 3.73}, "lowest_mixture_of_other_formulas": [{"formula": "K2Se", "space_group": "Fm-3m", "share_of_atoms": 0.6, "formation_energy_eV_per_atom": -1.299, "structure_is_from": "the Materials Project"}, {"formula": "H2", "share_of_atoms": 0.4}], "energy_above_that_mixture_meV_per_atom": -3}, "notes_on_the_results": {"notes": ["The relaxed crystal is itself among the listed phases, one from Alexandria.", "No moments survive from a start with parallel spins.", "The band gap is indirect, from a point near k = (0.79, 0.24, −0.25) to the zone-boundary point k = (1, 0, 0). The least direct gap lies at the zone-boundary point k = (1, 0, 0). Here k is in the reciprocal axes of the conventional cell."]}, "run_times": {"relaxation_and_ground_state": ["The learned potential PET-MAD, first guess at the structure, which DFT may not use (10 atoms): 10 s on 4 vCPUs (Intel Xeon).", "r²SCAN single point (10 atoms, 50 k-points, spin-polarised): 12 s on 4 vCPUs (AMD EPYC).", "r²SCAN relaxation (10 atoms, 50 k-points, 5 steps): 11 s on 4 vCPUs (Intel Xeon).", "r²SCAN relaxation (10 atoms, 192 k-points, 2 steps): 6 s on 16 vCPUs (AMD EPYC).", "r²SCAN single point with band energies (10 atoms, 50 k-points, bands at 98 k-points): 7 s on 16 vCPUs (Intel Xeon).", "r²SCAN single point with band energies, 2 runs (10 atoms, 50 k-points): 7 s (bands at 15 k-points) and 8 s (bands at 35 k-points) on 4 vCPUs.", "Together these used 6.7 vCPU-minutes."]}}